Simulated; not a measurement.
{"formula": "ZnGa8Al2", "space_group": "C2/m", "property": "optical response and colour of a metal", "method": {"name": "r²SCAN", "program": "dft", "known_error": "In our tests on 21 metals, its reflectance near 633 nm missed the measured one by 4 percentage points in the median, but by 19 to 28 in copper, TiN and AuAl₂, and in an earlier test by 38 in VN."}, "notes": ["The spectrum is that of independent particles, without local fields or spin–orbit coupling. The free electrons' damping isn't calculated, but taken as 0.1 eV. The transitions between bands are smeared by 0.1 eV, and their lifetimes, which would smooth peaks and dips, are left out.", "A reflectance is a flat surface's at normal incidence, and the colour is that of its mirror reflection in daylight. They and ε are means over polarisations. The film is free-standing and has that mean ε, and the sunlight is AM1.5G. The sphere is far smaller than the wavelength, and a value for a range is a mean over photon energy.", "The lowest plasmon is taken as the first energy at which ε₁ rises through zero with an ε₂ under 2, or under 5 if that zero is sharp. The strongest peak of energy loss can lie far higher. Over 8 eV ε₁ often grazes zero, so the plasmon can be many eV wide, and another zero could have counted. Its energy hasn't been tested against measurement."], "structure": {"cell": {"a": 17.469, "b": 4.004, "c": 5.722, "beta": 102.93}, "sites": [["Zn", "2a", 0, 0, 0], ["Ga", "4i", 0.1195, 0, 0.7851], ["Ga", "4i", 0.1332, 0, 0.3103], ["Ga", "4i", 0.2946, 0, 0.9117], ["Ga", "4i", 0.4764, 0, 0.6943], ["Al", "4i", 0.2975, 0, 0.4014]], "relaxed_in": "r²SCAN", "starting_structure": "a calculated one from the Alexandria database"}, "values": {"unscreened_plasma_energy_of_free_electrons_eV": 8.06, "least_unscreened_plasma_energy_over_polarisations_eV": 7.27, "polarisation_of_plasmon_and_onset": "in the direction in which the crystal conducts best", "lowest_plasmon_eV": 13.91, "interband_onset_eV": null, "reflectance_percent": {"450 nm": 88, "550 nm": 87, "633 nm": 88, "650 nm": 88}, "permittivity_at_633_nm": {"ε1": -49, "ε2": 27}, "interband_ε2": {"0.5 eV": 241, "0.75 eV": 163, "1 eV": 113, "1.25 eV": 73, "1.5 eV": 49, "2 eV": 25, "3 eV": 8.8, "5 eV": 1.7}, "plasmonic_quality_−ε1/ε2_at_633_nm": 1.8, "colour_CIELAB": {"L*": 95, "a*": 0, "b*": 0, "C*": 0}, "sunlight_absorbed_by_an_opaque_piece_percent": 12, "daylight_through_a_10_nm_film_percent": 9, "width_of_hyperbolic_range_eV": 0.0, "absorption_of_a_small_sphere_in_water_um2_per_um3": {"400 to 700 nm": 3.5, "700 to 1350 nm": 0.94}, "mean_interband_ε2_from_800_to_2500_nm": 118}, "ground_state": {"method": "r²SCAN", "program": "dft", "energy_above_hull_meV_per_atom": 108, "magnetic_order": "none"}, "notes_on_the_results": {"notes": ["The free electrons' plasma energy is 8.06 eV (8.7 at 3° from c, 8.1 along b and 7.3 nearly perpendicular to the bc plane). The plasmon is given for light polarised in the direction in which the crystal conducts best. With the transitions between bands, the lowest plasmon lies at 13.91 eV, where that polarisation's ε₁ rises through zero and ε₂, with the free electrons' part, is 0.11.", "For light polarised in the direction in which the crystal conducts best, the ε₂ of the transitions between bands is already over 1 at 0.3 eV, the lowest energy that is looked at, so no onset is given. A clear window, in which it stays under 1 just above the plasmon, is looked for only where the plasmon lies under 5 eV.", "At 633 nm, depending on the polarisation, the reflectance runs from 85 to 91%, a contrast of 5 points by the unrounded values.", "The absorption of a small sphere of it in water has no strong, clear peak between 0.5 and 5 eV, but rises to 33 μm² per μm³ by 5 eV. The sphere's plasmon needs ε₁ near −3.5 and a small ε₂."]}, "run_times": {"this_property": ["r²SCAN single point with independent-particle optics (11 atoms, 336 k-points, 168-point k-mesh for the optics, 122 bands, k·p interpolation between the k-points): 44 s on 16 vCPUs (AMD EPYC)."]}}